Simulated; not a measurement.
{"formula": "ZnInGaTe3S", "space_group": "P1", "property": "second-order optical susceptibility", "method": {"name": "r²SCAN perturbation theory to third order, for the electrons at low frequency with the ions held, on the structure from r²SCAN+rVV10", "program": "The DFT code, with our own scripts for the figures over directions", "known_error": "In our tests on CdTe, ZnGeP₂, GaAs and ZnO, whose gaps in r²SCAN are under 1.5 eV, the largest entries were 1.2, 1.2, 1.35 and 3.2 times those measured with infrared light (ZnO's by Zu et al., arXiv:2304.14532), and a smaller entry was far rougher."}, "notes": ["The response has local fields but no excitons, and keeps r²SCAN's own gap, which is about 1.5 eV on its k-mesh, though a mesh can miss the band edges.", "d is half of χ⁽²⁾, in Voigt's notation with x along a and y in the plane of a and b. Symmetry, and Kleinman's at low frequency, gives the entries that aren't listed, and all change sign in the inverted crystal.", "A powder's d is Kurtz and Perry's root mean square over orientations, which ignores phase matching. The largest d is a size, without its sign.", "The values leave out spin–orbit coupling.", "The remaining notes are on the crystal's structure and ground state.", "The gap in r²SCAN+rVV10 is typically 20 to 30% too narrow, by our tests.", "With spin–orbit coupling a gap in r²SCAN+rVV10 is usually too narrow, so it needn't be nearer the real one than the gap without."], "structure": {"cell": {"a": 5.995, "b": 6.001, "c": 7.109, "alpha": 113.42, "beta": 114.85, "gamma": 91.76}, "sites": [["Zn", "1a", 0, 0, 0], ["In", "1a", 0.4643, 0.4659, 0.9935], ["Ga", "1a", 0.6971, 0.2379, 0.473], ["Te", "1a", 0.0894, 0.6189, 0.7099], ["Te", "1a", 0.581, 0.062, 0.7119], ["Te", "1a", 0.8795, 0.8778, 0.2706], ["S", "1a", 0.3517, 0.3422, 0.2478]], "relaxed_in": "r²SCAN+rVV10", "starting_structure": "a calculated one from the Open Quantum Materials Database"}, "values": {"powder_d_pm_per_V": 58.9, "largest_d_with_pump_and_harmonic_polarised_alike_pm_per_V": 92.1, "light_polarised_for_that_d": "at θ = 57° from z and φ = −47° from x", "d_pm_per_V": {"d14": 67.7, "d12": -15.3, "d23": 9.14, "d22": 8.81, "d32": 6.49, "d16": 4.59, "d11": 4.45, "d13": 2.64, "d31": -2.41, "d33": 1.88}, "refractive_indices_for_light_polarised": {"at θ = 46° from z and φ = 136° from x": 2.781, "at θ = 81° from z and φ = 37° from x": 2.823, "at θ = 46° from z and φ = −62° from x": 2.898}, "miller_ratio_pm_per_V": 0.169}, "ground_state": {"method": "r²SCAN+rVV10", "program": "dft", "energy_above_hull_meV_per_atom": 39, "magnetic_order": "none"}, "notes_on_the_results": {"notes": ["Miller's ratio is the powder's d over the cube of the mean linear susceptibility. The run bounds its own numerical error at 0.11 pm/V in an entry of d."]}, "run_times": {"this_property": ["r²SCAN DFPT Raman tensors and χ⁽²⁾ with their ground state (7 atoms, 4×4×4 k-mesh, 448-point k-mesh for the density and further k-points of its own for the field's response): 18 min on 16 vCPUs (Intel Xeon)."]}}